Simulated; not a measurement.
{"formula": "AcAgCl4", "space_group": "C2/m", "property": "spin–orbit splittings at the band edges", "method": {"name": "r²SCAN with spin–orbit coupling", "program": "dft", "known_error": "In our tests on 11 semiconductors with no atom heavier than tellurium, r²SCAN's split-off energies were typically 5% under the measured ones (in Carrier and Wei, arXiv:cond-mat/0403409), while its gaps are usually too narrow, and its spin splittings have had only one test against measurement (Sakano et al., arXiv:1205.3005)."}, "notes": ["The bands, and so the gap, were made self-consistent with spin–orbit coupling, with no atom moved.", "The crystal has an inversion, which with time reversal keeps every level twofold, so no band's spins are split.", "Coordinates of k are in the reciprocal axes of the conventional cell.", "The remaining notes are on the crystal's structure and ground state.", "r²SCAN+rVV10 puts Cu's and Ag's filled d levels too high, so such a compound's gap is typically 1 to 2 eV too narrow, and can close."], "values": {"r²SCAN_gap_without_the_coupling_eV": 3.14, "r²SCAN_gap_with_the_coupling_eV": 3.13, "valence_top_at": "zone-boundary point k = (0, 1, 0)", "conduction_bottom_at": "Γ", "valence_spin_splitting_meV": 0, "valence_spin_splitting_coefficient_α_eV_Å": 0, "conduction_spin_splitting_meV": 0, "conduction_spin_splitting_coefficient_α_eV_Å": 0}, "structure": {"cell": {"a": 6.978, "b": 6.951, "c": 6.838, "beta": 99.74}, "sites": [["Ag", "2a", 0, 0, 0], ["Ac", "2d", 0, 0.5, 0.5], ["Cl", "8j", 0.2088, 0.2521, 0.2463]], "relaxed_in": "r²SCAN+rVV10", "starting_structure": "a calculated one from the Alexandria database"}, "ground_state": {"method": "r²SCAN+rVV10", "program": "dft", "energy_above_hull_meV_per_atom": 89, "magnetic_order": "none"}, "notes_on_the_results": {"notes": ["Without the coupling, neither edge is a threefold level that lies clear of the other bands, so no split-off energy is given."]}, "run_times": {"this_property": ["r²SCAN single point, 2 runs (6 atoms): 12 s (64 k-points) and 25 s (252 k-points) on 4 vCPUs (Intel Xeon).", "r²SCAN single point with band energies, 2 runs (6 atoms, 64 k-points): 13 s (bands at 15 k-points) and 31 s (bands at 110 k-points) on 4 vCPUs (Intel Xeon).", "r²SCAN+SOC single point with band energies (6 atoms, 64 k-points, with a search for the band edges over many further k-points): 1.8 min on 16 vCPUs (Intel Xeon).", "Together these used 34 vCPU-minutes."]}}